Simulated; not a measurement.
{"formula": "SnGeTe2", "space_group": "R3m", "property": "spontaneous polarisation and its reversal", "method": {"name": "r²SCAN+rVV10, with a search for a non-polar structure from which the Berry phase could be followed, at 0 K", "program": "The DFT code, with our own scripts for that search", "known_error": "The error of these figures isn't known, since our tests against measurement counted no such run."}, "notes": ["The search can miss a real ferroelectric, as in our tests it did NaNO₂, which reverses by turning its groups.", "The values leave out spin–orbit coupling.", "The remaining notes are on the crystal's structure and ground state.", "With spin–orbit coupling a gap in r²SCAN+rVV10 is usually too narrow, so it needn't be nearer the real one than the gap without."], "caution": "Some of these results are doubtful; see the notes after them.", "structure": {"cell": {"a": 4.184, "c": 24.708}, "sites": [["Sn", "3a", 0, 0, 0], ["Ge", "3a", 0, 0, 0.1752], ["Te", "3a", 0, 0, 0.5974], ["Te", "3a", 0, 0, 0.7841]], "relaxed_in": "r²SCAN+rVV10", "starting_structure": "a calculated one from the Alexandria database"}, "values": {"spontaneous_polarisation_μC_per_cm2": null, "switching_barrier_upper_bound_meV_per_atom": null, "polar_well_depth_upper_bound_meV_per_atom": null, "ideal_switching_field_upper_bound_MV_per_cm": null}, "ground_state": {"method": "r²SCAN+rVV10", "program": "dft", "energy_above_hull_meV_per_atom": 63, "magnetic_order": "none"}, "notes_on_the_results": {"notes": ["This run failed a check, so its figures are only in these notes, as calculated, and aren't given as values. In r²SCAN+rVV10 the crystal's own gap is only 0.13 eV, under our limit of 0.15 eV, below which a Berry phase may not be converged. The non-polar structure that was found is so distant that, without a firm path to it, it says little of the polar well.", "No polarisation or barrier is given. The reference is a non-polar structure halfway to the reversed crystal, but it has no gap, or nearly none, in r²SCAN+rVV10 (whose gaps are usually too narrow). Each atom is taken straight to a nearby place of its kind in the reversed copy, so routes on which a group turns far, and most on which layers slide, aren't tried.", "Relaxed with its symmetry held, the reference has space group P-3m1, and came out 35.7 meV per atom above the crystal.", "With its own axes and origin, it has a = 4.227 Å and c = 7.593 Å, with Sn at 1a (0, 0, 0), Ge at 1b (0, 0, 0.5) and Te at 2d (1/3, 2/3, 0.2681).", "The search found only far references, which take a large shear, or a shift of over 1.2 Å for some atom or 0.56 Å as a root mean square. A real crystal may well not switch by so long a route.", "The remaining notes are on the crystal's structure and ground state.", "Another structure of this formula, one from Alexandria in space group R-3m, lies 27 meV per atom below the crystal.", "In r²SCAN+rVV10, a gap as narrow as this crystal's is often half the real one, or less."]}, "run_times": {"this_property": ["r²SCAN+rVV10 relaxation (4 atoms, 147 k-points, 10 steps): 20 s on 4 vCPUs (AMD EPYC).", "r²SCAN+rVV10 relaxation, 2 runs (4 atoms): 9 s (324 k-points, 5 steps) and 20 s (1,890 k-points, 4 steps) on 16 vCPUs (AMD EPYC).", "Together these used 9.1 vCPU-minutes."]}}